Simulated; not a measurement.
{"formula": "MgMnIr2", "space_group": "P4/mmm", "property": "magnetocrystalline anisotropy and orbital moments", "method": {"name": "r²SCAN with spin–orbit coupling, in the projected form, by second variation, summed by tetrahedra", "program": "dft", "known_error": "On 20 ferromagnetic metals in our tests, given their measured structures and orders, it had the measured easy direction for 16 and the anisotropy constant within a factor of two for 10, but another order can reverse its sign. r²SCAN has no unique form for spins that can tilt. On 60 random magnets with small cells, in the DFT code but with smearing, older PAW data and coarser k-meshes, the spin–orbit part in its multicollinear form, which we trust less, differed from the projected form's by a median of 21%, and had the other sign for 6. In the projected form, second variation came within 10% of self-consistent runs for 56 of the 58 of those that had both."}, "notes": ["In the calculated order, spins are opposed in half of the Mn–Mn pairs at 3.04 Å and in half at 4.30 Å. The real crystal's pattern can be another.", "With so heavy an element, second variation can be a third off a self-consistent result.", "The anisotropy is for 0 K, and includes the dipolar energy. We haven't tested the orbital moments against measurements.", "The remaining notes are on the crystal's structure and ground state.", "r²SCAN can give a metal moments that are too large, or that the real one lacks, and can choose the wrong order."], "values": {"anisotropy_constant_MJ_per_m3": 2.4, "anisotropy_energy_meV_per_magnetic_atom": 0.84, "easy_axis": "c", "hard_axis": "b", "direction_is_clear_of_the_k_point_error": true, "orbital_moments_μB": {"spins along c": {"Mn": 0.076, "Ir": -0.032}, "spins along a": {"Mn": 0.08, "Ir": 0.014}}}, "structure": {"cell": {"a": 4.303, "c": 3.044}, "sites": [["Mg", "1a", 0, 0, 0], ["Mn", "1c", 0.5, 0.5, 0], ["Ir", "2e", 0, 0.5, 0.5]], "relaxed_in": "r²SCAN", "starting_structure": "a calculated one from the Open Quantum Materials Database"}, "ground_state": {"method": "r²SCAN", "program": "dft", "energy_above_hull_meV_per_atom": 42, "magnetic_order": "antiferromagnetic"}, "notes_on_the_results": {"notes": ["Spin–orbit coupling is added to the collinear state by second variation. In r²SCAN the spin moments within atomic spheres are Mn ±3.58; Ir ±0.20 and 0.00 μB.", "The easiest direction is c. Spins along a cost 0.84 meV per magnetic atom more, and along b, the hardest, 2.21. The barrier between the first two is K = 2.40 MJ/m³, to within about 0.09 from the k-points and how they are summed. The order has less symmetry than the crystal, and this is for the domain whose spins are reversed by the shortest step along b and kept by that along a.", "In meV per magnetic atom, the energy along a less that along c is made of +0.93 from spin–orbit coupling in second variation with smearing, −0.06 from removing the smearing and −0.03 from the dipolar fields between the atoms (without a sample's shape). Half the change in each element's spin–orbit energy is Mg +0.00, Mn +0.08, Ir +0.72. That splits what two elements cause together equally between them, and would add up to the first part if second order were exact.", "Orbital moments are means over a site's atoms, projected on orthogonalised (Löwdin) atomic orbitals, in second variation, and positive where parallel to the atom's spin.", "The dipolar part is summed over the spin density of the run without spin–orbit coupling. It leaves out each atom's field on itself, taking an atom to be all the points that lie nearest to it.", "In its projected form, r²SCAN sees the spin density only along the direction that is being tested, so a tilt of the spins away from that direction has no exchange field.", "The finest k-mesh has 6,075 points. The directions' energies are summed on it by tetrahedra, which have no smearing but converge more slowly with the k-mesh. The density, the spin and orbital moments and the elements' shares have a Gaussian smearing of 0.1 eV. The PAW data and the cutoff, of 627 eV, are the defaults of the DFT code."]}, "run_times": {"this_property": ["r²SCAN single point (16 atoms, 225 k-points, spin-polarised): 68 s on 8 vCPUs (Intel Xeon).", "NumPy and SciPy, dipolar sum over the spin density: 11 s on 8 vCPUs (Intel Xeon).", "r²SCAN single point with force-theorem magnetic anisotropy, continued from the converged state, 2 runs (16 atoms, 225 k-points, spin-polarised): 15 min (1,800-point k-mesh for the non-self-consistent bands) and 35 min (6,075-point k-mesh for the non-self-consistent bands) on 8 vCPUs (Intel Xeon).", "Together these used 6.8 vCPU-hours."]}}